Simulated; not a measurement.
{"formula": "YbRh3C", "space_group": "Pm-3m", "property": "magnetic moments under pressure", "method": {"name": "r²SCAN, from cells of slightly less and more volume with the shape and atoms relaxed, at 0 K", "program": "dft", "known_error": "In our tests of r²SCAN on three strongly magnetic metals, the net moment's fall with pressure was within 12% of the measured one in two of them, but three times too small in YFe₂, and in 29 crystals whose d ln m/d ln V was 1 or more, another meta-GGA found no magnetic order in half, and typically differed by a factor of two in the rest."}, "notes": ["The values leave out spin–orbit coupling.", "The remaining notes are on the crystal's structure and ground state.", "r²SCAN binds trivalent Yb too weakly, by about 0.6 eV for each Yb atom beyond its usual error, and divalent YbCl₂ by 0.4, in our tests against measurement. It also puts Yb's filled 4f levels too high, which narrows the gap of a compound of divalent Yb or closes it.", "r²SCAN can give a metal moments that are too large, or that the real one lacks, and can choose the wrong order."], "caution": "Some of these results are doubtful; see the notes after them.", "structure": {"cell": {"a": 4.132}, "sites": [["Yb", "1a", 0, 0, 0], ["Rh", "3c", 0, 0.5, 0.5], ["C", "1b", 0.5, 0.5, 0.5]], "relaxed_in": "r²SCAN", "starting_structure": "a calculated one from the Materials Project"}, "values": {"log_moment_slope_with_log_volume": null, "hydrostatic_bulk_modulus_GPa": null}, "ground_state": {"method": "r²SCAN", "program": "dft", "energy_above_hull_meV_per_atom": 0, "magnetic_order": "antiferromagnetic", "kind_of_order_is_decided_in_this_method": false}, "notes_on_the_results": {"notes": ["Under pressure the energy jumps in a strained cell, as it does where the electrons end in another state, so no slope is given.", "Its elastic constants didn't settle whether the structure is mechanically stable, and these results are for it with its symmetry kept.", "The remaining notes are on the crystal's structure and ground state.", "The magnetic order is undecided, since the states that were compared may fill their orbitals differently."]}, "run_times": {"this_property": ["r²SCAN relaxation in a fixed cell, with its SCF unconverged, 4 runs (10 atoms, 576 k-points, spin-polarised): 1.9 to 2.3 min each on 16 vCPUs (AMD EPYC), summing to 8.4 min.", "r²SCAN relaxation in a fixed cell, 4 runs (10 atoms, 576 k-points, spin-polarised, 3 steps): 7.3 to 8.8 min each on 16 vCPUs (AMD EPYC), summing to 33 min.", "Together these used 11 vCPU-hours."]}}